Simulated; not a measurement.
{"series": "A radical breaks one of a surface atom's bonds (the etchant: X; the surface: Si₀.₅Ge₀.₅(100)-(2×1), with one X on each dimer atom; the site: atom 50, (*Si)GeX₃; the bond: to *Si (a back bond); the atom's end groups: X₃; the atom's bonds to the solid: 1; the atom that the radical attacks: the reacting one; the earlier steps: 2 × X₂)", "what_changes": "the halogen X", "about": "These values are gathered from the members' own records, and the series may have further members that aren't given here. A pair of members is compared in the methods that have both. The methods disagree on it if two put it in opposite orders, each by more than any stated margin, and it's otherwise too close to tell if one is within that margin. Signs are counted likewise. A percentage is null where the mean size is within the margin. Agreement between methods doesn't show that they're right.", "quantities": [{"quantity": "the reaction energy, in eV", "methods_and_checks": [{"for": ["F"], "about": "Plane-wave PAW DFT on slabs in the DFT code, with no zero-point terms. A learned potential proposed the structures, r²SCAN+rVV10 converged them, and any other method is a single point on those. For five abstractions of H from silanes and germane by H or Br atoms in the gas, whose measured activation energies are 0.03 to 0.22 eV, r²SCAN+rVV10 and HSE06-D3(BJ) gave no barrier, and CCSD(T) on r²SCAN+rVV10's paths was 67% too low, so all missed our mark. The highest step of one atom's removal didn't predict the measured activation energies of eight whole etches of Si and SiO₂, and missed our mark. Three of those, all by halogens or their atoms, had a stage for which no path to a stable product was found, and the other five were off by 0.8 eV on average (about 80%). RPBE has no dispersion term, so can put a state that dispersion binds, as it does a large adsorbed molecule, far too high. The methods' agreement is therefore also counted without it."}, {"for": ["Cl"], "about": "Plane-wave PAW DFT on slabs in the DFT code, with no zero-point terms. A learned potential proposed the structures, r²SCAN+rVV10 converged them, and any other method is a single point on those. For five abstractions of H from silanes and germane by H or Br atoms in the gas, whose measured activation energies are 0.03 to 0.22 eV, r²SCAN+rVV10 and HSE06-D3(BJ) gave no barrier, and CCSD(T) on r²SCAN+rVV10's paths was 67% too low, so all missed our mark. The highest step of one atom's removal didn't predict the measured activation energies of eight whole etches of Si and SiO₂, and missed our mark. Three of those, all by halogens or their atoms, had a stage for which no path to a stable product was found, and the other five were off by 0.8 eV on average (about 80%). RPBE has no dispersion term, so can put a state that dispersion binds, as it does a large adsorbed molecule, far too high. The methods' agreement is therefore also counted without it. A value “on a cluster” is a hybrid's on the slab, corrected to the named method on a cluster that is cut from it, and so isn't independent of that hybrid's."}], "members": [{"member": "F", "note": "Its own record lists a doubt. A search for the etchant's first reaction there has a record of its own. Earlier steps left its group in a pit, and the value includes the relief of any strain there.", "r²SCAN+rVV10": -2.74, "HSE06-D3(BJ)": -2.75, "rev-vdW-DF2": -3.05, "RPBE": -3.77}, {"member": "Cl", "note": "Its own record lists a doubt. Earlier steps left its group in a pit, and the value includes the relief of any strain there. Its layer is crowded, and the value includes that strain or its relief.", "r²SCAN+rVV10": -3.32, "HSE06-D3(BJ)": -3.14, "rev-vdW-DF2": -3.19, "RPBE": -4.85}], "agreement": {"margin": 0.03, "all methods but RPBE": {"on_each_member's_sign": {"agree": 2, "disagree": 0}, "on_each_pair's_order": {"agree": 1, "disagree": 0}}, "all methods": {"on_each_member's_sign": {"agree": 2, "disagree": 0}, "on_each_pair's_order": {"agree": 1, "disagree": 0}}, "HSE06-D3(BJ) against r²SCAN+rVV10": {"on_each_member's_sign": {"agree": 2, "disagree": 0}, "on_each_pair's_order": {"agree": 1, "disagree": 0}, "mean_difference": 0.085, "mean_absolute_difference_as_percent_of_the_mean_size": 3.1, "mean_absolute_difference_in_changes_between_members_as_percent_of_their_mean_size": 32.8}, "rev-vdW-DF2 against r²SCAN+rVV10": {"on_each_member's_sign": {"agree": 2, "disagree": 0}, "on_each_pair's_order": {"agree": 1, "disagree": 0}, "mean_difference": -0.09, "mean_absolute_difference_as_percent_of_the_mean_size": 7.3, "mean_absolute_difference_in_changes_between_members_as_percent_of_their_mean_size": 75.9}, "RPBE against r²SCAN+rVV10": {"on_each_member's_sign": {"agree": 2, "disagree": 0}, "on_each_pair's_order": {"agree": 1, "disagree": 0}, "mean_difference": -1.28, "mean_absolute_difference_as_percent_of_the_mean_size": 42.2, "mean_absolute_difference_in_changes_between_members_as_percent_of_their_mean_size": 86.2}}}]}